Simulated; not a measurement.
{"formula": "Zn2In2S5", "space_group": "R3m", "property": "the band gap in LAK, TASK, mTASK or HLE17, semilocal stand-ins for a hybrid", "method": {"name": "a meta-GGA made for gaps, starting from the crystal as relaxed in r²SCAN+rVV10", "program": "VASP 6.6.1", "settings": {"functional": "HLE17"}, "run_in": "HLE17", "in_general": "Each meta-GGA is self-consistent on the ground state's structure and magnetic order, without spin–orbit coupling. In our tests against measured gaps, mean errors for s–p semiconductors and wide-gap insulators were: TASK +0.1 and −0.5 eV, mTASK +0.4 and +0.5, LAK −0.2 and −2.4, HLE17 −0.3 and −1.7, and r²SCAN −0.6 and −2.5. All were low for oxides with empty d shells, and TASK averaged −0.7 in oxides and fluorides. VASP gives the levels, and our own scripts find the band edges. Any check in GPAW calls Libxc through a wrapper of our own for LAK and HLE17, and makes some of its PAW files afresh.", "caveats": ["HLE17's authors scaled its exchange and correlation empirically, partly to match semiconductors' measured band gaps, and this crystal may have been among those used."]}, "structure": {"cell": {"a": 3.864, "c": 45.492}, "sites": [["Zn", "3a", 0, 0, 0], ["Zn", "3a", 0, 0, 0.1691], ["In", "3a", 0, 0, 0.407], ["In", "3a", 0, 0, 0.585], ["S", "3a", 0, 0, 0.0961], ["S", "3a", 0, 0, 0.2233], ["S", "3a", 0, 0, 0.3522], ["S", "3a", 0, 0, 0.4886], ["S", "3a", 0, 0, 0.951]], "relaxed_in": "r²SCAN+rVV10", "starting_structure": "a calculated one from the Materials Project"}, "values": {"band_gap_in_HLE17_in_eV": 0.28, "excess_of_the_least_direct_gap_over_the_band_gap_in_HLE17_in_eV": 0}, "notes_on_the_results": {"notes": ["Band gap in HLE17, by VASP, on the structure that r²SCAN+rVV10 gave: 0.28 eV, direct, at Γ.", "Band gap in r²SCAN+rVV10 itself, by our DFT code in the ground state: 0.37 eV, direct, at Γ."]}, "run_times": {"this_calculation": ["VASP, HLE17 ground state and band-edge search (9 atoms, 121 k-points): 5.3 min on 16 vCPUs (AMD EPYC)."]}}